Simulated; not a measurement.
{"formula": "CaMgTe2", "space_group": "R-3m", "property": "spin–orbit splittings at the band edges", "method": {"name": "r²SCAN with spin–orbit coupling", "program": "dft", "known_error": "In our tests on 11 semiconductors with no atom heavier than tellurium, r²SCAN's split-off energies were typically 5% under the measured ones (in Carrier and Wei, arXiv:cond-mat/0403409), while its gaps are usually too narrow, and its spin splittings have had only one test against measurement (Sakano et al., arXiv:1205.3005)."}, "notes": ["The bands, and so the gap, were made self-consistent with spin–orbit coupling, with no atom moved.", "The crystal has an inversion, which with time reversal keeps every level twofold, so no band's spins are split.", "Coordinates of k are in the reciprocal axes of the conventional cell.", "The remaining notes are on the crystal's structure and ground state.", "The gap in r²SCAN+rVV10 is typically 20 to 30% too narrow, by our tests.", "With spin–orbit coupling a gap in r²SCAN+rVV10 is usually too narrow, so it needn't be nearer the real one than the gap without."], "structure": {"cell": {"a": 4.335, "c": 21.322}, "sites": [["Ca", "3a", 0, 0, 0], ["Mg", "3b", 0, 0, 0.5], ["Te", "6c", 0, 0, 0.2436]], "relaxed_in": "r²SCAN+rVV10", "starting_structure": "a calculated one from the Alexandria database"}, "values": {"r²SCAN_gap_without_the_coupling_eV": 2.19, "r²SCAN_gap_with_the_coupling_eV": 1.94, "valence_top_at": "Γ", "conduction_bottom_at": "zone-boundary point k = (0, 0.5, 1)", "valence_spin_splitting_meV": 0, "valence_spin_splitting_coefficient_α_eV_Å": 0, "conduction_spin_splitting_meV": 0, "conduction_spin_splitting_coefficient_α_eV_Å": 0}, "ground_state": {"method": "r²SCAN+rVV10", "program": "dft", "energy_above_hull_meV_per_atom": 34, "magnetic_order": "none"}, "notes_on_the_results": {"notes": ["Without the coupling, the valence edge at Γ has three levels within 85 meV. With it, the second pair of levels there lies 62 meV lower than the first, and the third 912 meV lower. The closest fit to one threefold level has a split-off energy of 878 meV. That doesn't count as a value, since without the coupling another level lies 903 meV lower, and the coupling here may be strong enough to mingle the two.", "Without the coupling, the conduction edge isn't a threefold level that lies clear of the other bands, so it gets no split-off energy."]}, "run_times": {"this_property": ["r²SCAN single point, 2 runs (4 atoms): 5 s (108 k-points) and 7 s (392 k-points) on 4 vCPUs (AMD EPYC).", "r²SCAN single point with band energies, 2 runs (4 atoms, 108 k-points): 6 s (bands at 8 k-points) and 10 s (bands at 68 k-points) on 4 vCPUs (AMD EPYC).", "r²SCAN+SOC single point with band energies (4 atoms, 108 k-points, with a search for the band edges over many further k-points): 7 s on 16 vCPUs (AMD EPYC).", "Together these used 3.7 vCPU-minutes."]}}